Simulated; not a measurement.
{"formula": "CaY2ScSe4", "space_group": "P2/m", "property": "electric field gradients and quadrupole couplings", "method": {"name": "r²SCAN", "program": "dft", "known_error": "In our tests on 74 crystals, 83 quadrupole couplings of various elements lay typically 10% from the measured ones, and within 25% four times in five, though small ones can be far off."}, "notes": ["The gradients are for atoms at rest. Vzz is the tensor's principal value of largest size. A coupling is the size of eQVzz/h, for the isotope's tabulated quadrupole moment Q (Stone, IAEA, INDC(NDS)-0833, 2021). A site's number counts its element's sites in the structure's order."], "caution": "Some of these results are doubtful; see the notes after them.", "structure": {"cell": {"a": 7.005, "b": 4.034, "c": 7.01, "beta": 109.29}, "sites": [["Ca", "1a", 0, 0, 0], ["Y", "1f", 0, 0.5, 0.5], ["Y", "1g", 0.5, 0, 0.5], ["Sc", "1e", 0.5, 0.5, 0], ["Se", "2m", 0.2597, 0, 0.7596], ["Se", "2n", 0.2556, 0.5, 0.2461]], "relaxed_in": "r²SCAN", "starting_structure": "a calculated one from the Alexandria database"}, "values": {"sites": {"Ca": {"Vzz_1e21_V_per_m2": -0.14, "asymmetry": 0.18, "isotope": "43Ca", "quadrupole_coupling_size_MHz": 0.141, "highest_NQR_line_MHz": 0.03}, "Y1": {"Vzz_1e21_V_per_m2": -0.15, "asymmetry": 0.07}, "Y2": {"Vzz_1e21_V_per_m2": -0.39, "asymmetry": 0.32}, "Sc": {"Vzz_1e21_V_per_m2": 0.18, "asymmetry": 0.88, "Vzz_axis": "at 46° to its shortest bond (to Se)", "isotope": "45Sc", "quadrupole_coupling_size_MHz": 0.983, "highest_NQR_line_MHz": 0.193}, "Se1": {"Vzz_1e21_V_per_m2": -3.75, "asymmetry": 0.04}, "Se2": {"Vzz_1e21_V_per_m2": 3.71, "asymmetry": 0.04}}}, "ground_state": {"method": "r²SCAN", "program": "dft", "energy_above_hull_meV_per_atom": 41, "magnetic_order": "none"}, "notes_on_the_results": {"notes": ["At Ca, Y1, Y2, Se1 and Se2, a coarser mesh of k-points may change the gradient by up to a quarter, or by 0.04 × 10²¹ V/m² where it is small.", "Where the asymmetry is near 1, Vzz's sign and axis say little."]}, "run_times": {"this_property": ["r²SCAN single point with electric field gradients, 2 runs (8 atoms): 18 s (960 k-points) and 33 s (2,000 k-points) on 16 vCPUs (AMD EPYC)."]}}